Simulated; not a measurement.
{"formula": "La2NiAuZn", "space_group": "P2_1/m", "property": "electric field gradients and quadrupole couplings", "method": {"name": "r²SCAN", "program": "our DFT code", "known_error": "These runs use's own PAW data, which differ from the ground state's."}, "notes": ["The gradients are for atoms at rest. Vzz is the tensor's principal value of largest size. A coupling is the size of eQVzz/h, for the isotope's tabulated quadrupole moment Q (Stone, IAEA, INDC(NDS)-0833, 2021). A site's number counts its element's sites in the structure's order.", "Spin–orbit coupling is left out, which can move the gradients at and beside Au. In our tests it moved some heavy elements' by next to nothing, and Bi's in Bi₂Se₃ by over half."], "caution": "Some of these results are doubtful; see the notes after them.", "values": {"sites": {"La1": {"Vzz_1e21_V_per_m2": 9.98, "asymmetry": 0.01, "isotope": "139La", "quadrupole_coupling_size_MHz": 49.7, "highest_NQR_line_MHz": 10.6}, "La2": {"Vzz_1e21_V_per_m2": 7.3, "asymmetry": 0.13, "isotope": "139La", "quadrupole_coupling_size_MHz": 36.4, "highest_NQR_line_MHz": 7.78}, "Ni": {"Vzz_1e21_V_per_m2": 7.93, "asymmetry": 0.34, "isotope": "61Ni", "quadrupole_coupling_size_MHz": 31.1, "highest_NQR_line_MHz": 15.8}, "Au": {"Vzz_1e21_V_per_m2": 21.7, "asymmetry": 0.37, "Vzz_axis": "at 76° to its shortest bond (to Zn)", "isotope": "197Au", "quadrupole_coupling_size_MHz": 287, "highest_NQR_line_MHz": 147}, "Zn": {"Vzz_1e21_V_per_m2": -2.8, "asymmetry": 0.26, "isotope": "67Zn", "quadrupole_coupling_size_MHz": 8.27, "highest_NQR_line_MHz": 2.45}}}, "structure": {"cell": {"a": 7.461, "b": 4.501, "c": 7.391, "beta": 112.13}, "sites": [["La", "2e", 0.0407, 0.25, 0.2102], ["La", "2e", 0.6473, 0.25, 0.3717], ["Ni", "2e", 0.0745, 0.25, 0.5905], ["Au", "2e", 0.6553, 0.25, 0.8347], ["Zn", "2e", 0.3229, 0.25, 0.9317]], "relaxed_in": "r²SCAN", "starting_structure": "a calculated one from the Alexandria database"}, "ground_state": {"method": "r²SCAN", "program": "our DFT code", "energy_above_hull_meV_per_atom": 25, "magnetic_order": "none"}, "notes_on_the_results": {"notes": ["By Löwdin's projections in our DFT code, Au's d orbitals hold 9.62 electrons, and dxy + dx²−y² − (dxz + dyz)/2 − dz² is +0.02, with z along the axis of Vzz. These counts move charge from anions to cations, so they compare only between sites with like neighbours, and to about 0.03 electron. A positive imbalance makes Vzz more positive, but uneven p orbitals, which aren't counted, often outweigh it.", "The gradient at Au is less sure than the known error says. Those of linear gold(I) were 11 to 38% too small, and those of square-planar gold(III) up to 1.9 mm/s off, most of all where the measured one is near zero.", "The gradient at Ni is less sure than the known error says. In our repeats of gradients over 0.3 × 10²¹ V/m² that passed our other checks, our DFT code's and VASP's sizes differed by over a quarter at 17 of 48 sites of Ni, against 4% of the sites of most other elements.", "At La1, La2, Ni and Zn, a coarser mesh of k-points may change the gradient by up to a quarter, or by 0.04 × 10²¹ V/m² where it is small."]}, "run_times": {"this_property": ["Our DFT code, r²SCAN single point with electric field gradients (10 atoms, 1,728 k-points): 2.1 min on 16 vCPUs (Intel Xeon).", "Our DFT code, r²SCAN single point with electric field gradients on a coarser k-mesh as a check (10 atoms, 864 k-points): 3.0 min on 4 vCPUs (Intel Xeon).", "Our DFT code, r²SCAN single point (10 atoms, 384 k-points): 27 s on 16 vCPUs (AMD EPYC).", "Together these used 53 vCPU-minutes."]}}